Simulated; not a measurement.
{"formula": "LaMgSn2", "space_group": "I-42m", "property": "phonon spectrum", "method": {"name": "harmonic phonons by finite displacements in r²SCAN", "program": "The DFT code for the forces and phonopy 4.13 for the interpolation, with our own scripts for the force constants and sums", "known_error": "In our tests on crystals that r²SCAN makes metals without moments, the entropy at 298 K was typically 2% from the measured one and at worst 13% too low (13 crystals), the highest optical frequency at Γ, without any longitudinal shift, typically 4% and at worst 14% (14), and the zone's boundary wasn't tested."}, "notes": ["The force constants are from frozen waves at 4 distinct wavevectors, on a superlattice that is at least 16 Å across.", "The electrons are smeared by 0.15 eV, which weakens any anomaly that comes from the Fermi surface.", "The sums over the modes are given whether or not the crystal survives to each temperature, and leave out anharmonicity, thermal expansion and the electrons' part.", "The k-points can move a metal's low modes far: in our tests a denser mesh raised one by half in one metal, and made a large imaginary one real in another.", "An instability that the Fermi surface causes between the calculated wavevectors could be missed, as could a weak one to a uniform strain.", "The Debye temperature is that of a Debye spectrum with the same mean frequency, and can lie far from the usual one, which rests on the sound waves.", "The dispersion's lines are in the reciprocal axes of the conventional cell, and run from Γ up to the wave that doubles the primitive cell. A point with * is interpolated, which is least sure for the lowest branches, and can make a real mode imaginary.", "Wavevectors q are in the reciprocal axes of the conventional cell.", "The values leave out spin–orbit coupling."], "caution": "Some of these results are doubtful; see the notes after them.", "values": {"has_imaginary_modes": false, "highest_frequency_cm-1": 215, "optical_frequencies_at_gamma_cm-1": [51, 51, 52, 53, 59, 59, 74, 74, 79, 79, 79, 86, 96, 98, 98, 100, 102, 102, 104, 105, 105, 107, 114, 114, 118, 121, 122, 122, 123, 130, 138, 138, 144, 145, 145, 150, 152, 184, 190, 190, 196, 202, 203, 203, 208], "frequencies_at_zone_boundary_cm-1": {"q = (1/2, 1/2, 0)": [42, 50, 54, 57, 58, 64, 68, 72, 73, 73, 76, 76, 77, 78, 78, 81, 87, 87, 88, 96, 96, 100, 103, 106, 113, 113, 118, 119, 122, 127, 128, 132, 133, 133, 134, 137, 137, 143, 149, 151, 190, 194, 194, 197, 204, 206, 209, 211], "q = (1/2, 0, 1/2)": [43, 47, 48, 50, 51, 56, 59, 64, 71, 73, 73, 76, 76, 82, 84, 84, 88, 94, 97, 98, 98, 104, 105, 107, 109, 110, 117, 122, 123, 123, 127, 130, 131, 134, 137, 138, 142, 143, 150, 151, 188, 191, 192, 193, 203, 205, 208, 209], "q = (0, 0, 1)": [44, 47, 47, 53, 59, 59, 61, 61, 65, 65, 73, 75, 75, 77, 80, 82, 94, 99, 99, 103, 103, 103, 111, 111, 111, 113, 114, 123, 123, 123, 129, 130, 132, 132, 134, 137, 143, 143, 149, 151, 187, 188, 189, 189, 195, 202, 202, 215]}, "dispersion_cm-1": {"(ζ, 0, 0)": {"ζ = 0": [0, 0, 0, 51, 51, 52, 53, 59, 59, 74, 74, 79, 79, 79, 86, 96, 98, 98, 100, 102, 102, 104, 105, 105, 107, 114, 114, 118, 121, 122, 122, 123, 130, 138, 138, 144, 145, 145, 150, 152, 185, 190, 190, 196, 202, 203, 203, 208], "ζ = 1/2*": [37, 39, 48, 56, 56, 60, 61, 64, 69, 72, 73, 76, 79, 79, 81, 83, 86, 94, 98, 100, 101, 101, 108, 108, 110, 112, 115, 119, 122, 123, 127, 130, 132, 135, 136, 140, 141, 144, 150, 151, 188, 190, 193, 193, 203, 206, 206, 210], "ζ = 1": [44, 47, 47, 53, 59, 59, 61, 61, 65, 65, 73, 75, 75, 77, 80, 82, 94, 99, 99, 103, 103, 103, 111, 111, 111, 113, 114, 123, 123, 123, 129, 130, 132, 132, 134, 137, 143, 143, 149, 151, 187, 188, 189, 189, 195, 202, 202, 215]}, "(ζ, ζ, 0)": {"ζ = 0": [0, 0, 0, 51, 51, 52, 53, 59, 59, 74, 74, 79, 79, 79, 86, 96, 98, 98, 100, 102, 102, 104, 105, 105, 107, 114, 114, 118, 121, 122, 122, 123, 130, 138, 138, 144, 145, 145, 150, 152, 185, 190, 190, 196, 202, 203, 203, 208], "ζ = 1/4*": [33, 34, 48, 54, 54, 55, 55, 62, 64, 73, 75, 76, 79, 81, 83, 87, 90, 93, 93, 98, 101, 102, 105, 106, 115, 116, 116, 117, 119, 121, 127, 128, 129, 138, 138, 140, 142, 146, 151, 151, 187, 192, 193, 196, 202, 205, 207, 209], "ζ = 1/2": [42, 50, 54, 57, 58, 64, 68, 72, 73, 73, 76, 76, 77, 78, 78, 81, 87, 87, 88, 96, 96, 100, 103, 106, 113, 113, 118, 119, 122, 127, 128, 132, 133, 133, 134, 137, 137, 143, 149, 151, 190, 194, 194, 197, 204, 206, 209, 211]}, "(0, 0, ζ)": {"ζ = 0": [0, 0, 0, 51, 51, 52, 53, 59, 59, 74, 74, 79, 79, 79, 86, 96, 98, 98, 100, 102, 102, 104, 105, 105, 107, 114, 114, 118, 121, 122, 122, 123, 130, 138, 138, 144, 145, 145, 150, 152, 185, 190, 190, 196, 202, 203, 203, 208], "ζ = 1/2*": [34, 34, 50, 50, 54, 54, 54, 59, 59, 70, 70, 78, 80, 80, 80, 88, 90, 96, 96, 100, 107, 107, 109, 111, 112, 112, 118, 121, 121, 122, 124, 128, 130, 138, 138, 140, 143, 143, 149, 152, 185, 189, 189, 193, 198, 203, 203, 212], "ζ = 1": [44, 47, 47, 53, 59, 59, 61, 61, 65, 65, 73, 75, 75, 77, 80, 82, 94, 99, 99, 103, 103, 103, 111, 111, 111, 113, 114, 123, 123, 123, 129, 130, 132, 132, 134, 137, 143, 143, 149, 151, 187, 188, 189, 189, 195, 202, 202, 215]}}, "density_of_states": {"bin_width_cm-1": 20, "percent_of_modes": [0, 1, 11, 15, 14, 16, 18, 8, 0, 9, 8]}, "mean_frequency_cm-1": 115, "mean_frequency_by_element_cm-1": {"La": 104, "Mg": 160, "Sn": 97}, "debye_temperature_of_the_mean_frequency_K": 220, "widest_gap_cm-1": 32, "branch_groups": [{"branches": 40, "range_cm-1": [0, 152], "kinetic_energy_percent": {"Sn": 58, "La": 29, "Mg": 12}}, {"branches": 8, "range_cm-1": [184, 215], "kinetic_energy_percent": {"Mg": 89}}], "zero_point_energy_meV_per_atom": 21.3, "vibrational_free_energy_meV_per_atom": {"50 K": 20, "100 K": 14, "200 K": -13, "298 K": -52, "600 K": -214, "1000 K": -490}, "vibrational_entropy_J_per_K_mol_atoms": {"50 K": 6.6, "100 K": 17.7, "200 K": 32.9, "298 K": 42.4, "600 K": 59.6, "1000 K": 72.2}, "isochoric_heat_capacity_J_per_K_mol_atoms": {"50 K": 11.8, "100 K": 19.7, "200 K": 23.4, "298 K": 24.2, "600 K": 24.8, "1000 K": 24.9}, "isochoric_specific_heat_at_298_K_J_per_g_K": 0.242, "mean_on_site_force_constant_N_per_m": {"La": 98, "Mg": 40, "Sn": 75}, "rms_displacement_along_one_axis_at_298_K_Å": {"La": 0.089, "Mg": 0.141, "Sn": 0.104}, "rms_displacement_along_one_axis_at_0_K_Å": {"La": 0.037, "Mg": 0.071, "Sn": 0.041}, "rms_displacement_by_axis_at_298_K_Å": {"La": {"c": 0.083, "perpendicular to c": 0.092}, "Mg": {"c": 0.153, "perpendicular to c": 0.134}, "Sn": {"c": 0.103, "perpendicular to c": 0.104}}}, "structure": {"cell": {"a": 8.374, "c": 12.535}, "sites": [["La", "4d", 0, 0.5, 0.25], ["La", "4e", 0, 0, 0.159], ["Mg", "8i", 0.1648, 0.1648, 0.3996], ["Sn", "8f", 0.3247, 0, 0], ["Sn", "8i", 0.1914, 0.1914, 0.6529]], "relaxed_in": "r²SCAN", "starting_structure": "a calculated one from the Open Quantum Materials Database"}, "ground_state": {"method": "r²SCAN", "program": "dft", "energy_above_hull_meV_per_atom": 11, "magnetic_order": "none"}, "notes_on_the_results": {"notes": ["The zone's boundary is listed only where a wave doubles the cell. The softest mode there has 66% of its kinetic energy on Sn and 31% on La.", "It's calculated as a metal, without LO–TO splitting, so if the real crystal has a gap, the top of each band of modes may be too low."]}, "run_times": {"this_property": ["r²SCAN single point (16 atoms, 6×6×6 k-mesh): 65 s on 4 vCPUs (Intel Xeon).", "r²SCAN single point, 64 runs: from 62 s (16 atoms, 6×6×6 k-mesh) to 4.4 min (32 atoms, 108 k-points) on 16 vCPUs, summing to 2.6 h.", "phonopy, phonon spectrum and thermal properties from given force constants (16 atoms): 2 s on 4 vCPUs (Intel Xeon).", "phonopy, phonon density of states from given force constants (16 atoms): 2 s on 4 vCPUs (Intel Xeon).", "phonopy, phonon dispersion from given force constants (16 atoms): 1 s on 4 vCPUs (Intel Xeon).", "Together these used 42 vCPU-hours."]}}